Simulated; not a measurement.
{"formula": "MnPtI6", "space_group": "P-31m", "property": "altermagnetism and spin splitting", "method": {"name": "r²SCAN+U+rVV10 (U = 1.7 eV on Mn)", "program": "dft", "known_error": "Its classing of a given order agreed with a second analysis for all 137 antiferromagnets in our tests, so it is as sure as the calculated order and structure."}, "notes": ["In the calculated order, spins are opposed in all of the Mn–Mn pairs at 6.91 Å and in none at 6.98 Å. The real crystal's pattern can be another.", "The values leave out spin–orbit coupling.", "The remaining notes are on the crystal's structure and ground state.", "In our tests on five chlorides and bromides, the gap in r²SCAN with a U was up to 1.5 eV too narrow.", "With spin–orbit coupling a gap in r²SCAN+U+rVV10 is usually too narrow, so it needn't be nearer the real one than the gap without.", "r²SCAN+U+rVV10 can choose the wrong magnetic order, or give one to a crystal that really has none."], "caution": "The crystal's structure or ground state is in some doubt; see the notes after the results.", "structure": {"cell": {"a": 6.979, "c": 6.906}, "sites": [["Mn", "1a", 0, 0, 0], ["Pt", "1b", 0, 0, 0.5], ["I", "6k", 0.3135, 0, 0.2709]], "relaxed_in": "r²SCAN+U+rVV10 (U = 1.7 eV on Mn)", "starting_structure": "a calculated one from the Alexandria database"}, "values": {"is_altermagnet": false, "largest_spin_moment_within_a_sphere_μB": 4.57}, "ground_state": {"method": "r²SCAN+U+rVV10", "program": "dft", "energy_above_hull_meV_per_atom": 36, "magnetic_order": "antiferromagnetic"}, "notes_on_the_results": {"notes": ["It isn't an altermagnet, since a translation takes one spin's atoms to the other's, which makes the two spins' bands the same at every k-point. None of the orders that were searched is one.", "The remaining notes are on the crystal's structure and ground state.", "The ground state's band edges weren't searched for again with spin–orbit coupling, so its gap with that may be too wide."]}}